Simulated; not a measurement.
{"formula": "CsFe3(SeO3)2F6", "space_group": "P-3m1", "property": "refractive index and optical absorption", "method": {"name": "r²SCAN+U by independent particles, moved to HSE06's gap, without excitons, local fields, phonons or spin–orbit coupling", "program": "dft", "known_error": "We have no test on magnets, and in our tests on 54 other crystals with direct gaps over 1.2 eV, it missed the refractive index measured below the gap by 3% on average."}, "notes": ["In a magnet one shift for all transitions is crude, and those within an ion's own shell, which colour many such crystals, are missing.", "The onsets share the error of HSE06's gap. In our tests on 44 magnetic insulators of 3d metals, HSE06 missed the measured gap, mostly an edge of absorption, by 0.7 eV on average, and was usually too wide.", "The remaining notes are on the crystal's structure and ground state.", "In our tests on oxides, the gap in r²SCAN with a U missed measured ones by 0.5 eV on average, and was about as often too wide as too narrow.", "r²SCAN+U can choose the wrong magnetic order, or give one to a crystal that really has none."], "caution": "The crystal's structure or ground state is in some doubt; see the notes after the results.", "structure": {"cell": {"a": 5.48, "c": 10.598}, "sites": [["Cs", "1a", 0, 0, 0], ["Fe", "1b", 0, 0, 0.5], ["Fe", "2d", "1/3", "2/3", 0.2775], ["Se", "2d", "1/3", "2/3", 0.7436], ["O", "6i", 0.4917, 0.5083, 0.8202], ["F", "6i", 0.1667, 0.8333, 0.3947]], "relaxed_in": "r²SCAN+U (U = 2.5 eV on Fe)", "starting_structure": "a calculated one from the Open Quantum Materials Database"}, "values": {"refractive_index_at_long_wavelengths": 1.74, "electronic_permittivity": 3.04, "refractive_index_at_589_nm": 1.79, "refractive_index_at_589_nm_by_polarisation": {"across c": 1.84, "along c": 1.68}, "birefringence_at_long_wavelengths": 0.14, "birefringence_at_589_nm": 0.162, "abbe_number": 22, "onset_of_direct_absorption_at_1_per_μm_eV": 3.84, "onset_above_band_gap_eV": 0.11, "onset_of_direct_absorption_at_10_per_μm_eV": 3.99, "direct_absorption_at_589_nm_per_μm": 0, "efficiency_of_an_ideal_solar_cell_0.5_μm_thick_by_direct_absorption_percent": 0.2}, "ground_state": {"method": "r²SCAN+U", "program": "dft", "energy_above_hull_meV_per_atom": 0, "magnetic_order": "ferrimagnetic", "kind_of_order_is_decided_in_this_method": false}, "notes_on_the_results": {"notes": ["Every transition is moved up by 1.00 eV, which makes the least direct gap 3.82 eV, as in HSE06. The band gap in HSE06 is 3.73 eV, and without a phonon or the flip of a spin nothing is absorbed between the two.", "The transition across r²SCAN+U's least direct gap, at M, is forbidden or nearly so: its Kane energy 2|p|²/m is under 0.01 eV. The first transition at that point whose mean Kane energy is 1 eV or more lies 2.16 eV higher.", "The polarisations' onsets lie close together: their spread, from where one reaches 1 per μm to where all do, is 0.03 eV.", "Up to 11 eV, the mean ε₂, smoothed, has 6 peaks, of which the lowest in energy and the most prominent are 1.7 at 4.1 eV, 2.8 at 6.4 eV, 2.7 at 7.3 eV and 2.3 at 9.4 eV.", "The remaining notes are on the crystal's structure and ground state.", "The magnetic order is undecided, since the lowest states are too close to rank with confidence."]}, "run_times": {"this_property": ["HSE06 single point with band energies (18 atoms, 36 k-points, bands at 4 k-points, spin-polarised): 68 s on 16 vCPUs (AMD EPYC).", "r²SCAN+U single point with independent-particle optics, 2 runs (18 atoms, 196 k-points, spin-polarised): 34 s (1 k-point for the optics, 45 empty bands) and 8.8 min (73 empty bands) on 16 vCPUs (AMD EPYC).", "Together these used 2.8 vCPU-hours."]}}